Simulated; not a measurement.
{"formula": "Eu5O4(SeO3)2I3", "space_group": "C2/m", "property": "electric field gradients and quadrupole couplings", "method": {"name": "r²SCAN", "program": "dft", "known_error": "In our tests on 74 crystals, none a known magnet or with a U, 83 quadrupole couplings lay typically 10% from the measured ones, but small ones can be far off, and in four salts with nearly degenerate d orbitals Fe's Mössbauer splittings were mostly 1.6 to 3 times too large."}, "notes": ["The gradients are for atoms at rest. Vzz is the tensor's principal value of largest size. A coupling is the size of eQVzz/h, for the isotope's tabulated quadrupole moment Q (Stone, IAEA, INDC(NDS)-0833, 2021). A site's number counts its element's sites in the structure's order.", "Spin–orbit coupling is left out, which can move the gradients at and beside Eu and I. In our tests it moved some heavy elements' by next to nothing, and Bi's in Bi₂Se₃ by over half.", "The gradients are those of the magnetic state, whose order, uneven filling of the orbitals or slight distortion can give a site a gradient or an asymmetry that the structure's symmetry forbids. Where it makes a site's atoms differ, the largest is given. An NQR line leaves out the hyperfine field of that order, which would split it.", "The remaining notes are on the crystal's structure and ground state.", "r²SCAN can make the volume of a compound of divalent Eu 5% too small. It also binds trivalent Eu too weakly, by about 0.6 eV for each Eu atom beyond its usual error, in our test against measurement.", "r²SCAN can choose the wrong magnetic order in a metal."], "caution": "Some of these results are doubtful; see the notes after them.", "structure": {"cell": {"a": 12.669, "b": 5.546, "c": 11.007, "beta": 94.42}, "sites": [["Eu", "2a", 0, 0, 0], ["Eu", "4i", 0.2959, 0, 0.0952], ["Eu", "4i", 0.3841, 0, 0.7878], ["Se", "4i", 0.0758, 0, 0.7207], ["I", "2d", 0, 0.5, 0.5], ["I", "4i", 0.1986, 0, 0.3698], ["O", "4i", 0.2034, 0, 0.7728], ["O", "8j", 0.0379, 0.2364, 0.8108], ["O", "8j", 0.1475, 0.2509, 0.0533]], "relaxed_in": "r²SCAN", "starting_structure": "a guess, made by putting other elements into another crystal's structure, and relaxing or resizing it with learned potentials"}, "values": {"sites": {"Eu1": {"Vzz_1e21_V_per_m2": null}, "Eu2": {"Vzz_1e21_V_per_m2": null}, "Eu3": {"Vzz_1e21_V_per_m2": null}, "Se": {"Vzz_1e21_V_per_m2": -35.5, "asymmetry": 0.12}, "I1": {"Vzz_1e21_V_per_m2": 28.8, "asymmetry": 0.6, "Vzz_axis": "at 70° to its shortest bond (to Eu)", "isotope": "127I", "quadrupole_coupling_size_MHz": 480, "highest_NQR_line_MHz": 136}, "I2": {"Vzz_1e21_V_per_m2": 10.0, "asymmetry": 0.33, "Vzz_axis": "towards a neighbouring Se", "isotope": "127I", "quadrupole_coupling_size_MHz": 167, "highest_NQR_line_MHz": 49.1}, "O1": {"Vzz_1e21_V_per_m2": 13.4, "asymmetry": 0.18, "isotope": "17O", "quadrupole_coupling_size_MHz": 8.31, "highest_NQR_line_MHz": 2.48}, "O2": {"Vzz_1e21_V_per_m2": 13.4, "asymmetry": 0.11, "isotope": "17O", "quadrupole_coupling_size_MHz": 8.29, "highest_NQR_line_MHz": 2.48}, "O3": {"Vzz_1e21_V_per_m2": -1.42, "asymmetry": 0.82, "isotope": "17O", "quadrupole_coupling_size_MHz": 0.879, "highest_NQR_line_MHz": 0.24}}}, "ground_state": {"method": "r²SCAN", "program": "dft", "energy_above_hull_meV_per_atom": 0, "magnetic_order": "ferromagnetic", "kind_of_order_is_decided_in_this_method": false}, "notes_on_the_results": {"notes": ["In 10²¹ V/m², Vzz comes out as −13.0 (asymmetry 0.17) at Eu1, +9.55 (asymmetry 0.65) at Eu2 and −16.2 (asymmetry 0.77) at Eu3. That isn't given as a value, since the f shell isn't half full, and this calculation can't be relied on for which of its orbitals are filled.", "By Löwdin's projections, I1's p orbital along the axis of Vzz holds 1.65 electrons, and the two across it 1.84 each on average; I2's p orbital along the axis of Vzz holds 1.74 electrons, and the two across it 1.78 each on average. These counts move charge from anions to cations, so they compare only between sites with like neighbours, and to about 0.03 electron. In our tests an imbalance of under 0.2 electron followed the gradient poorly.", "At Se, O1, O2 and O3, a coarser mesh of k-points may change the gradient by up to a quarter, or by 0.04 × 10²¹ V/m² where it is small.", "Where the asymmetry is near 1, Vzz's sign and axis say little.", "The remaining notes are on the crystal's structure and ground state.", "Its Eu has a moment of about 6 μB, which marks it as trivalent, or nearly so. The real trivalent ion has no moment in its ground state, since its orbital moment, which is left out here, cancels its spin. r²SCAN also puts its one empty majority-spin 4f level at or just above the Fermi level, which closes any real gap or makes it far too narrow.", "The magnetic order is undecided, since the lowest states are too close to rank with confidence.", "r²SCAN puts europium's filled 4f states too high, which often closes a gap, and then makes its magnetic order unreliable. In that functional the crystal's electrons nearly fill whole bands, so the real one may well be a semiconductor.", "Spin–orbit coupling takes the ground state's density of states at the Fermi level from 0.55 to 0.74 per eV per atom. So large a change may come from a sharp peak, and is then unreliable."]}, "run_times": {"this_property": ["r²SCAN single point with electric field gradients, 2 runs (20 atoms, spin-polarised): 5.9 min (240 k-points) and 8.0 min (480 k-points) on 16 vCPUs (Intel Xeon).", "r²SCAN single point (20 atoms, 384 k-points, spin-polarised): 4.9 min on 16 vCPUs (Intel Xeon).", "Together these used 5.0 vCPU-hours."]}}